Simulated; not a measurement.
{"title": "The residual resistivity of VSi2 (C40) with O between the sites, 12.2 for each 100 of all its sites", "composition, at.%": {"V": 29.7, "Si": 59.4, "O": 10.8}, "the perfect crystal": "VSi2 (C40), P6_222 (180)", "series": ["The residual resistivity of VSi2 (C40) with O between the sites", "The residual resistivity of VSi2 (C40) with defects, about 12 for each 100 of all the crystal's sites", "The residual resistivity of conductors with O between the sites, about 12 for each 100 of all the crystal's sites"], "method": "The Kubo–Greenwood formula, summed by our own script on the levels and velocities of plane-wave PAW DFT in VASP 6.6.1, in PBEsol, r²SCAN and LDA, all on structures that PBEsol relaxed at 520 eV on 2×2×2 k-points. Each method has one self-consistent run on each cell, on 8 other inequivalent k-points, at 400 eV, with a Gaussian smearing of 0.1 eV and the PBE PAW datasets O, Si and V_pv. The moments are collinear and began parallel, but were free to turn over, and no other magnetic order was tried. Each spin's resistivity is fitted alone, and the two are combined in parallel, as if no spin flipped. PBEsol comes first, since r²SCAN tends to overestimate metals' moments. Since weak moments are easily lost, each run's charge first settled without spin, and moments of 1.2 μB on each V then had 20 steps of plain mixing, before Pulay's. The atoms' relaxation lacked that care, and may have had smaller moments or none. The perfect crystal was run without spin. A periodic cell conducts perfectly by itself, so each one's conductivity, as a mean over directions, was summed with an added scattering rate η of 0.1 to 0.5 eV (a Lorentzian's half width), and fitted to 1/(ρ + aη) + cη. The result is the cells' mean ρ, and the extrapolation is our own. The atoms are at rest, so it leaves out phonons, as well as grain boundaries, surfaces, spin–orbit coupling and localisation beyond the cell.", "structures found by": "Three supercells of different shapes each had 63 V and 126 Si sites. In each, 23 O atoms were put at random, but at least 2.45 Å apart, on images of one place. That place is the lowest that the learned potential PET-MAD found for a lone one, by relaxing it from 8 holes and points between neighbours. Each cell was shaken and relaxed on PET-MAD, and PBEsol then relaxed its atoms and its cell. The disorder is frozen in, and wasn't annealed. We didn't calculate whether the crystal would hold so much, or would hold it in this form, so a real film may instead have other defects, clusters or a second phase.", "our tests": "We compared about 680 of our results with about 3 defects for each 100 sites, in PBEsol, with the dilute limit by another method and program, which they needn't match exactly. In hosts with ample carriers, about 530 defects with no spin gave a median of 0.99 times that limit, with four fifths between 0.78 and 1.22 times, and all between 0.3 and 2.5. Another 70 weak scatterers, whose limit is under 5 µΩ·cm, gave 0.8 to 2.3 times, and 34 that were run with spin 0.2 to 1.9. In semimetals and other hosts with few carriers, 46 gave 0.1 to 3.3 times. That leaves out the cases that we call unresolved and ten whose guests lay in another place, and no larger amount was compared. The functionals share these errors, so their spread is no bound on them.", "lab check": "This method narrowly passed its lab check on crystals. r²SCAN (or PBEsol, for three with moments) was off by a factor of 1.32 on average, where our limit for passing is 1.35, against the measured residual resistivities of 21 crystals with 2 to 26% of vacancies or solutes. It gave 0.6 to 1.3 times the measured value, but 3.5 times for one nitride whose perfect crystal is unstable. It put in the right order all ten pairs that differ only in amount, and whose measured values differ by over 20%. None had interstitials or exchanged atoms, and none was of NiAl, TiN, Ru, Mo, Rh or Ir.", "doubts": ["Its moments began parallel, and its electrons' spins never flip. Unaligned moments or spin–orbit coupling could raise the value. r²SCAN tends to overestimate metals' moments.", "Some of these results are doubtful; see the notes after them."], "results": {"PBEsol": {"the same from each cell alone, µΩ·cm": [326, 298, 300], "the same from η of 0.2 to 0.6 eV, µΩ·cm": 307, "the same for each spin alone, along the starting moments and against them, as a mean over the cells with spin, µΩ·cm": [620, 610], "the same for the perfect crystal, which should give zero, µΩ·cm": 18.8, "states at the Fermi level, per eV and atom": 0.45, "the perfect crystal's states there": 0.72, "mean and largest size of an atom's moment, μB": [0.0, 0.53], "each cell's net moment and the sum of its atoms' moments' sizes, μB": [[0.2, 0.2], [0.0, 0.0], [1.1, 1.4]]}, "r²SCAN": {"the same from each cell alone, µΩ·cm": [395, 366, 389], "the same from η of 0.2 to 0.6 eV, µΩ·cm": 377, "the same for each spin alone, along the starting moments and against them, as a mean over the cells with spin, µΩ·cm": [920, 660], "the same for the perfect crystal, which should give zero, µΩ·cm": 17.4, "states at the Fermi level, per eV and atom": 0.36, "the perfect crystal's states there": 0.66, "mean and largest size of an atom's moment, μB": [0.08, 1.23], "each cell's net moment and the sum of its atoms' moments' sizes, μB": [[11.9, 16.6], [10.7, 15.9], [10.2, 17.5]]}, "LDA": {"the same from each cell alone, µΩ·cm": [325, 297, 295], "the same for each spin alone, along the starting moments and against them, as a mean over the cells with spin, µΩ·cm": [610, 610], "the same for the perfect crystal, which should give zero, µΩ·cm": 19.1, "states at the Fermi level, per eV and atom": 0.46, "the perfect crystal's states there": 0.72, "mean and largest size of an atom's moment, μB": [0.0, 0.11], "each cell's net moment and the sum of its atoms' moments' sizes, μB": [[0.0, 0.0], [0.0, 0.0], [0.1, 0.2]]}}, "the methods' range, as % of their mean": 23, "the resistivity over the number of defects for each 100 of all the sites, µΩ·cm": {"PBEsol": 25, "r²SCAN": 32, "LDA": 25}, "each element's rough share of the states at the Fermi level within the atoms' spheres, in PBEsol, %": {"V": 89, "Si": 8, "O": 3}, "the relaxed cells, in PBEsol": {"density, g/cm³": 4.56, "the perfect crystal's density, g/cm³": 4.74, "swelling over the perfect crystal with as many sites, % by volume (unsure by 0.5 points or more)": 9.7, "a guest's mean number of host atoms within 1.25 times its distance from the second nearest": {"Si": 2.0, "V": 2.0}, "the largest principal strain of any cell against the perfect crystal, at equal volumes, % (unsure by up to 2 points)": 1.2, "rms move of the atoms from their sites, Å": 0.21, "shortest and typical distance from an atom of the first element to the nearest of the second, Å": {"O–O": [2.21, 3.09], "O–V": [1.89, 2.0], "O–Si": [1.67, 1.74], "V–V": [2.65, 2.98], "V–Si": [2.33, 2.46], "Si–Si": [2.32, 2.47]}}, "the first cell": {"vectors, Å": [[-11.65, 4.085, 0.133], [2.455, 4.02, -13.131], [-6.869, -12.124, -6.496]], "atoms, Å": [["O", -6.62, -6.79, -15.21], ["O", -8.39, 2.52, -2.75], ["O", -11.44, -1.22, -12.96], ["O", -6.84, 1.2, -1.84], ["O", -7.02, -1.29, -6.64], ["O", -3.04, 2.09, -5.87], ["O", -4.66, -2.95, -12.91], ["O", -11.53, 1.69, -15.32], ["O", -13.79, -2.66, -8.61], ["O", -11.66, 1.66, -8.84], ["O", -9.24, -5.61, -10.91], ["O", -9.21, -2.7, -17.34], ["O", -12.11, -7.39, -13.17], ["O", -4.88, 3.39, -4.82], ["O", -7.65, 0.63, -13.26], ["O", -9.1, 2.84, -6.38], ["O", -2.24, 1.45, -2.07], ["O", -7.72, -6.54, -9.31], ["O", -9.22, 5.45, -10.82], ["O", -11.35, -1.18, -6.44], ["O", -2.86, 1.79, -12.55], ["O", -2.08, -1.61, -15.41], ["O", -4.56, 2.55, -11.12], ["Si", -9.18, -1.16, -16.34], ["Si", -12.64, -0.55, -14.09], ["Si", -12.76, -4.53, -5.4], ["Si", -11.59, -2.67, -16.15], ["Si", -7.87, -3.38, -14.12], ["Si", -12.9, -7.28, -5.31], ["Si", -6.75, -5.16, -9.82], ["Si", -10.33, -4.77, -7.52], ["Si", -7.99, -4.79, -12.0], ["Si", -9.48, -6.57, -9.47], ["Si", -5.6, -7.47, -7.55], ["Si", -7.76, -7.51, -12.22], ["Si", -4.52, -1.38, -16.43], ["Si", -7.88, -0.87, -14.24], ["Si", -7.99, -4.66, -5.37], ["Si", -6.72, -2.75, -16.29], ["Si", -3.25, -3.62, -14.04], ["Si", -8.05, -7.41, -5.27], ["Si", -9.14, -1.35, -9.78], ["Si", -12.75, -0.42, -7.36], ["Si", -10.26, -0.55, -11.84], ["Si", -11.4, -2.82, -9.84], ["Si", -7.96, -3.5, -7.57], ["Si", -10.3, -3.43, -11.99], ["Si", -9.25, -1.4, -3.14], ["Si", -10.23, 3.61, -14.02], ["Si", -10.34, -0.52, -5.2], ["Si", -11.5, -2.65, -3.29], ["Si", -5.42, 0.57, -14.32], ["Si", -10.42, -3.42, -5.41], ["Si", -13.72, -1.17, -9.59], ["Si", -5.74, -4.73, -7.56], ["Si", -3.26, -4.93, -11.84], ["Si", -4.63, -6.77, -9.76], ["Si", -12.52, -3.4, -7.57], ["Si", -15.0, -3.38, -11.82], ["Si", -13.77, -1.01, -3.29], ["Si", -3.33, -0.74, -14.23], ["Si", -3.46, -4.73, -5.4], ["Si", -2.31, -2.92, -16.54], ["Si", -10.27, 0.86, -14.25], ["Si", -15.08, -3.31, -5.31], ["Si", -4.53, -1.37, -9.82], ["Si", -8.23, -0.47, -7.64], ["Si", -5.74, -0.71, -11.94], ["Si", -6.87, -2.62, -9.68], ["Si", -3.37, -3.4, -7.54], ["Si", -5.79, -3.56, -11.73], ["Si", -4.59, -1.33, -3.31], ["Si", -5.78, 3.26, -14.15], ["Si", -5.79, -0.69, -5.45], ["Si", -6.93, -2.8, -3.38], ["Si", -0.85, 0.61, -14.23], ["Si", -5.71, -3.44, -5.45], ["Si", -6.88, 2.75, -9.78], ["Si", -10.41, 3.64, -7.39], ["Si", -8.01, 3.32, -11.96], ["Si", -9.14, 1.4, -9.62], ["Si", -5.53, 0.71, -7.62], ["Si", -8.21, 0.68, -11.65], ["Si", -6.7, 2.55, -3.11], ["Si", -10.5, 3.51, -0.99], ["Si", -7.92, 3.63, -5.32], ["Si", -9.37, 1.17, -3.26], ["Si", -5.53, 0.51, -0.94], ["Si", -8.19, 0.66, -5.27], ["Si", -11.38, 3.0, -9.88], ["Si", -3.4, -0.64, -7.61], ["Si", -1.03, -0.64, -11.96], ["Si", -2.34, -2.66, -9.71], ["Si", -10.46, 0.86, -7.63], ["Si", -12.76, 0.69, -11.62], ["Si", -11.58, 2.79, -3.13], ["Si", -3.42, -0.82, -1.12], ["Si", -1.1, -0.58, -5.4], ["Si", -2.29, -2.61, -3.22], ["Si", -7.93, 4.79, -14.11], ["Si", -12.89, 0.8, -5.2], ["Si", -2.07, 2.73, -9.82], ["Si", -5.53, 3.28, -7.76], ["Si", -3.18, 3.42, -11.86], ["Si", -4.5, 1.26, -9.84], ["Si", -1.05, 0.62, -7.61], ["Si", -3.51, 0.33, -11.89], ["Si", -9.03, -9.23, -9.62], ["Si", -12.77, -8.56, -7.34], ["Si", -10.05, -8.48, -11.65], ["Si", -4.59, 1.14, -3.26], ["Si", -0.96, 0.73, -1.06], ["Si", -3.61, 0.53, -5.35], ["Si", -11.38, -5.36, -16.32], ["Si", -14.88, -4.67, -14.02], ["Si", -12.54, -4.61, -18.34], ["Si", -6.76, 5.35, -9.81], ["Si", -9.93, -7.6, -14.34], ["Si", -5.78, 4.73, -12.0], ["Si", -11.65, -5.4, -9.54], ["Si", -15.06, -4.71, -7.41], ["Si", -12.54, -4.69, -11.92], ["Si", -13.89, -6.8, -9.52], ["Si", -10.28, -7.42, -7.31], ["Si", -12.59, -7.14, -11.54], ["Si", -16.08, -5.23, -16.18], ["Si", -0.97, 3.2, -7.7], ["Si", 1.37, 3.49, -12.13], ["Si", 0.07, 1.31, -9.7], ["Si", -7.94, 4.9, -7.65], ["Si", -10.44, 4.79, -11.92], ["Si", -16.11, -5.3, -9.63], ["Si", -7.92, -8.61, -7.4], ["Si", -5.56, -8.76, -11.91], ["Si", -6.75, -10.84, -9.8], ["Si", -15.04, -7.3, -7.39], ["Si", -10.47, 4.86, -5.26], ["Si", -13.78, -1.33, -16.19], ["Si", -5.66, -4.73, -14.13], ["Si", -5.72, -8.75, -5.38], ["Si", -4.29, -6.78, -16.43], ["Si", -12.66, -3.38, -14.06], ["Si", -14.88, -3.31, -18.43], ["Si", -6.64, -5.33, -16.37], ["Si", -10.36, -4.63, -14.22], ["Si", -7.85, -4.78, -18.44], ["Si", -9.07, -6.8, -16.44], ["Si", -5.4, -7.47, -14.09], ["Si", -0.95, 4.69, -12.08], ["V", -15.04, -5.98, -5.22], ["V", -10.12, -2.06, -14.22], ["V", -8.95, -4.31, -16.18], ["V", -10.45, -6.2, -12.45], ["V", -8.04, -6.07, -7.34], ["V", -6.75, -8.22, -9.77], ["V", -10.22, -5.94, -5.37], ["V", -5.65, -1.93, -14.28], ["V", -4.44, -4.1, -16.26], ["V", -12.76, -2.1, -11.71], ["V", -10.17, -2.21, -7.75], ["V", -9.16, -3.92, -9.66], ["V", -12.83, -1.97, -5.3], ["V", -8.12, 2.23, -14.26], ["V", -9.25, -4.1, -3.31], ["V", -5.67, -6.07, -11.99], ["V", -3.48, -5.98, -7.45], ["V", -13.78, -4.23, -9.84], ["V", -5.76, -6.07, -5.45], ["V", -12.69, 1.92, -13.67], ["V", -11.43, -0.08, -16.39], ["V", -8.02, -2.17, -11.87], ["V", -5.54, -2.1, -7.71], ["V", -4.48, -4.14, -9.67], ["V", -8.31, -2.06, -5.3], ["V", -3.28, 1.92, -14.49], ["V", -4.57, -3.91, -3.34], ["V", -10.31, 2.1, -11.94], ["V", -7.74, 1.98, -7.58], ["V", -6.81, 0.07, -9.76], ["V", -10.6, 2.02, -5.28], ["V", -8.27, 2.23, -0.76], ["V", -6.93, -0.26, -3.29], ["V", -3.23, -2.03, -11.92], ["V", -1.17, -1.95, -7.4], ["V", -11.44, -0.16, -9.7], ["V", -3.48, -1.99, -5.44], ["V", -1.1, -1.89, -1.1], ["V", -11.61, 0.11, -3.12], ["V", -6.05, 1.79, -12.23], ["V", -3.28, 1.99, -7.87], ["V", -2.21, -0.01, -9.79], ["V", -6.02, 1.8, -5.37], ["V", -10.57, -9.97, -7.42], ["V", -2.25, -0.1, -3.33], ["V", -7.84, 6.23, -12.06], ["V", -12.6, -5.87, -14.26], ["V", -4.49, 4.14, -9.84], ["V", -14.91, -6.01, -11.84], ["V", -12.73, -5.96, -7.42], ["V", -11.48, -8.06, -9.33], ["V", -0.89, 2.03, -11.95], ["V", -10.34, 6.16, -7.48], ["V", -9.18, 3.92, -9.53], ["V", -1.02, 2.09, -5.37], ["V", -5.7, -10.06, -7.62], ["V", -9.32, 4.22, -3.16], ["V", -5.55, -6.05, -18.51], ["V", -14.91, -2.02, -14.0], ["V", -13.78, -4.08, -16.26], ["V", -10.22, -6.0, -18.45], ["V", -8.06, -5.94, -14.15], ["V", -6.64, -8.28, -16.54]]}, "notes_on_the_results": {"doubts": ["Above about 300 µΩ·cm, localisation and the functionals' too small gaps matter, so the true value may be far higher.", "The perfect crystal has few or slow carriers, which so few k-points sample poorly, so with few or weak defects the value may be off severalfold."]}, "run_times": ["relaxations with the learned potential PET-MAD, and not DFT, 5 runs (55 to 212 atoms): 39 to 315 s each on 4 vCPUs (AMD EPYC, Intel Xeon).", "PBEsol test for moments, in VASP, 4 runs (189 to 212 atoms): 1,002 to 2,970 s each on 32 vCPUs (AMD EPYC, Intel Xeon).", "PBEsol relaxation, in VASP, 11 runs (189 to 212 atoms): 599 to 15,860 s each on 32 vCPUs (AMD EPYC).", "r²SCAN single point with optical matrix elements, in VASP, 6 runs (189 to 212 atoms): 1,458 to 20,082 s each on 32 vCPUs (AMD EPYC, Intel Xeon).", "PBEsol single point with optical matrix elements, in VASP, 6 runs (189 to 212 atoms): 1,193 to 7,134 s each on 32 vCPUs (AMD EPYC, Intel Xeon).", "LDA single point with optical matrix elements, in VASP, 6 runs (189 to 212 atoms): 1,119 to 8,454 s each on 32 vCPUs (AMD EPYC, Intel Xeon)."]}